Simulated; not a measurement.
{"formula": "Zr10In3Bi3", "space_group": "P-62m", "property": "electric field gradients and quadrupole couplings", "method": {"name": "r²SCAN", "program": "dft", "known_error": "In our tests on 74 crystals, 83 quadrupole couplings of various elements lay typically 10% from the measured ones, and within 25% four times in five, though small ones can be far off."}, "notes": ["The gradients are for atoms at rest. Vzz is the tensor's principal value of largest size. A coupling is the size of eQVzz/h, for the isotope's tabulated quadrupole moment Q (Stone, IAEA, INDC(NDS)-0833, 2021, and for Bi arXiv:2503.19488). A site's number counts its element's sites in the structure's order. The gradients are calculated with harder PAW data than usual, which can change the gradients at elements other than Bi by about a tenth.", "Spin–orbit coupling is left out, which can move the gradients at and beside In and Bi. In our tests it moved some heavy elements' by next to nothing, and Bi's in Bi₂Se₃ by over half."], "caution": "Some of these results are doubtful; see the notes after them.", "values": {"sites": {"Zr1": {"Vzz_1e21_V_per_m2": -8.25, "asymmetry": 0.27, "isotope": "91Zr", "quadrupole_coupling_size_MHz": 35.1, "highest_NQR_line_MHz": 10.4}, "Zr2": {"Vzz_1e21_V_per_m2": 3.77, "asymmetry": 0.21, "isotope": "91Zr", "quadrupole_coupling_size_MHz": 16.1, "highest_NQR_line_MHz": 4.77}, "Zr3": {"Vzz_1e21_V_per_m2": null}, "In": {"Vzz_1e21_V_per_m2": 10.6, "asymmetry": 0.75, "isotope": "115In", "quadrupole_coupling_size_MHz": 198, "highest_NQR_line_MHz": 31.5}, "Bi": {"Vzz_1e21_V_per_m2": -23.7, "asymmetry": 0.85, "Vzz_axis": "at right angles to c", "isotope": "209Bi", "quadrupole_coupling_size_MHz": 242, "highest_NQR_line_MHz": 37.8}}}, "structure": {"cell": {"a": 8.601, "c": 5.828}, "sites": [["Zr", "3f", 0.2489, 0, 0], ["Zr", "3g", 0.7579, 0, 0.5], ["Zr", "4h", "1/3", "2/3", 0.2453], ["In", "3f", 0.6115, 0, 0], ["Bi", "3g", 0.3947, 0, 0.5]], "relaxed_in": "r²SCAN", "starting_structure": "a calculated one, made by putting other elements into a structure from the Materials Project or the Crystallography Open Database and relaxing it with the learned potential PET-OMat"}, "ground_state": {"method": "r²SCAN", "program": "dft", "energy_above_hull_meV_per_atom": 0, "magnetic_order": "none"}, "notes_on_the_results": {"notes": ["In 10²¹ V/m², Vzz comes out as −0.49 (asymmetry 0.00) at Zr3. That isn't given as a value, since it changes much with the k-points.", "By Löwdin's projections, Bi's p orbital along the axis of Vzz holds 1.25 electrons, and the two across it 1.19 each on average. These counts move charge from anions to cations, so they compare only between sites with like neighbours, and to about 0.03 electron. In our tests an imbalance of under 0.2 electron followed the gradient poorly.", "At Zr1, Zr2 and In, a coarser mesh of k-points may change the gradient by up to a quarter, or by 0.04 × 10²¹ V/m² where it is small.", "Where the asymmetry is near 1, Vzz's sign and axis say little."]}, "run_times": {"this_property": ["r²SCAN single point with electric field gradients (16 atoms, 704 k-points, 800 eV cutoff): 62 s on 16 vCPUs (AMD EPYC).", "r²SCAN single point with electric field gradients (16 atoms, 324 k-points, 800 eV cutoff): 2.6 min on 4 vCPUs (AMD EPYC).", "r²SCAN single point (16 atoms, 324 k-points): 79 s on 4 vCPUs (AMD EPYC).", "Together these used 32 vCPU-minutes."]}}